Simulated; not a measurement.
{"formula": "Ni2NbSn", "space_group": "Fm-3m", "property": "sound speeds, the Debye temperature, and rough estimates of the thermal conductivity", "method": {"name": "Christoffel's equation for sound, starting from the crystal as relaxed in LDA", "program": "dft", "run_in": "LDA", "by_quantity": ["Debye temperature, longitudinal speed of sound, transverse speed of sound: LDA, from the elastic constants"], "in_general": "The elastic constants, from strained cells in the ground state's own method, give the speeds and the Debye temperature. Cahill's model gives the conductivity of a glass, and Slack's formula a rough one for the crystal, with no scattering calculated and the anharmonicity guessed from Poisson's ratio. In our test on 51 measured crystals, with r²SCAN's elastic constants, Slack's was typically off by a factor of 2.6, either way. The ground state's own program gives the stresses. Our own scripts fit the elastic constants to them, and apply the published formulas."}, "values": {"longitudinal_sound_speed_of_a_polycrystal_in_km/s": 5.18, "shear_sound_speed_of_a_polycrystal_in_km/s": 2.07, "Debye_mean_of_the_sound_speeds_in_km/s": 2.24, "highest_sound_speed_in_any_direction_in_km/s": 5.72, "lowest_sound_speed_in_any_direction_in_km/s": 1.18, "acoustic_impedance_of_a_polycrystal_in_MRayl": 50.8, "Debye_temperature_from_the_elastic_constants_in_K": 277, "least_lattice_thermal_conductivity_at_300_K_by_Cahill's_model_in_W/(m_K)": 0.8, "lattice_thermal_conductivity_at_300_K_by_Slack's_formula_in_W/(m_K)": null}, "structure": {"cell": {"a": 6.064}, "sites": [["Ni", "8c", 0.25, 0.25, 0.25], ["Nb", "4a", 0, 0, 0], ["Sn", "4b", 0.5, 0.5, 0.5]], "relaxed_in": "LDA", "starting_structure": "a measured one from the Crystallography Open Database"}, "notes_on_the_results": {"notes": ["Sound, from the elastic constants by the DFT code's LDA: in a polycrystal 5.18 km/s lengthwise and 2.07 in shear, from a bulk modulus of 207 GPa, a shear modulus of 41.9 GPa and a density of 9.80 g/cm³. Its acoustic impedance is 50.8 MRayl.", "The three waves' speeds in km/s are 4.80, 2.94 and 2.94 along a. Over all directions they range from 1.18 to 5.72.", "Debye temperature: 277 K, from a mean speed of 2.24 km/s, which is over the single crystal's directions and weights the slowest waves most.", "Cahill's model gives 0.80 W/(m K) at 300 K for the conductivity that its lattice would have as a glass, which is roughly the least that it could have.", "In LDA it is a metal, whose electrons carry and scatter heat, so Slack's estimate is left out."]}, "run_times": {"this_calculation": ["LDA relaxation in a fixed cell for the elastic constants, 2 runs (4 atoms, 17×17×17 k-mesh, 3 steps): 12 to 26 s each on 16 vCPUs."]}}